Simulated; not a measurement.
{"title": "Selective deposition: MoCl₅ [molybdenum pentachloride] on a layer of the inhibitor HCOOH [formic acid] on amorphous SiO₂ with 4.1 OH per nm²", "layer": {"each_molecule_binds_by": "HCOOH + OH* → CHO₂* + H₂O", "molecules_in_the_full_cell": 6, "molecules_per_nm2": 4.1, "note": "The layer is taken as given here, whether or not it would form and last at a process's temperature."}, "notation": "A star marks what is bound to the surface, and an inhibitor's group is written as its formula in square brackets.", "series": [{"series": "Selective deposition: MoCl₅ [molybdenum pentachloride] on a layer of HCOOH [formic acid] on each surface", "what_changes": "the surface"}, {"series": "Selective deposition: each precursor on a layer of HCOOH [formic acid] on amorphous SiO₂ with 4.1 OH per nm²", "what_changes": "the precursor"}, {"series": "Selective deposition: MoCl₅ [molybdenum pentachloride] on a layer of each inhibitor on amorphous SiO₂ with 4.1 OH per nm²", "what_changes": "the inhibitor"}], "method": {"slab": "The slab was cut from a glass that the learned potential PET-MAD-S 1.6 quenched from the melt, and that r²SCAN+rVV10 relaxed to zero stress. Its lower part is held, and the cut bonds there are capped with H or OH. That potential chose which silanols to condense, and annealed the top, and r²SCAN+rVV10 then chose among several forms. Learned potentials proposed the layer's packing. For this record DFT relaxed all but the 34 held atoms of the slab's 113 (Si₂₉C₆H₁₂O₆₆), in a periodic cell of 12.05 by 12.04 Å at 91° (1.45 nm²) that is 27.5 Å high. Those atoms and that height are the full layer's.", "dft": "Plane-wave PAW DFT, with a cutoff of 540 eV (around which the plane waves fade out), the Γ point alone, Gaussian smearing of 0.01 eV and a dipole correction. Each gas is one molecule in a box, at the same cutoff. Structures were converged on r²SCAN+rVV10's own forces, to 0.05 eV/Å, or at worst 0.1, unless a doubt says otherwise, by our optimiser, in which a learned potential only chooses the next point. Each energy is then a single point with a search for lower electronic states, magnetic ones included. The values in HSE06-D3(BJ), optB88-vdW and rev-vdW-DF2 are such single points on r²SCAN+rVV10's structures, and not those methods' own minima or saddles.", "search": "The structures were proposed by the potential PET-MAD (PET-MAD-S 1.6, learned from r²SCAN without spin), with D3(BJ) added. For binding, the whole precursor was dropped on the layer from up to 32 starts, and the lowest were briefly annealed with the layer. A reaction's own start counts as bound too, unless the potential's way in to it has a hump that would hinder it. A lower start behind such a hump is noted, or listed as a reaction if it binds by over 1.8 eV. Each search's energies count from the lowest, in DFT, of a few forms of the layer alone, among them any lower one that it had itself made. These reactions were searched, unless a note says otherwise: the sort that is fastest on the clean face and up to two others, at the roomiest places that the layer leaves, and the likeliest of a few sorts of attack on the inhibitor. For each, the precursor was lowered into the layer from up to 32 starts, held with its bonds half made, and annealed. The lowest structures were climbed to saddles, or scanned along those bonds. Where the top was low, the precursor was also drawn back out by stages, to look for a higher point on its way in. DFT then converged the best path's top and its products, but didn't follow the path between them. A saddle has a negative curvature in DFT along the reacting bonds, and may have soft unstable motions besides. Where none was reached, the top is a structure that springs held, without the springs' energy, which can lie above or below the true saddle. Where the way in has a top too, the values are for the one whose free energy at 500 K is estimated to be higher, and each rate takes whichever is higher by its own method and temperature. A second learned potential also annealed some of the best structures, and its structure is used where DFT found that clearly lower. A lower pose or path, or another reaction altogether, may exist.", "warnings": "The optimiser's points go through the program's interface for dynamics, which can warn of a trajectory's energy whenever the search jumps to an unrelated structure. A real change of electronic state at a given structure shows against its single point, and is then listed as a doubt.", "states": "All of these are r²SCAN+rVV10's, unless a key names another method. An atom's number is its place in the cell, and a bonded neighbour is any atom within about 1.3 times the sum of the covalent radii, which at a saddle can be a mere contact. Energies count from the surface before the step, with any arriving gas far away. Atoms' moments are Hirshfeld's. A slab's gap and edges are those of the whole thin slab at its k-points, surface states and underside included, so they aren't the material's own. The dipole is the whole cell's, and is positive where its positive end is on top. The room above a site is the mean distance to the inhibitors' nearest heavy atom from points 1.5, 3 and 4.5 Å above it, each counted up to 6 Å. Positions are those of the precursor and the atoms that hold it, with the vacuum along +z.", "rates": "Rates are by transition-state theory, from each named method's energies on r²SCAN+rVV10's structures, with a value for each temperature. The spread is the range of the methods' logarithms. rev-vdW-DF2 and optB88-vdW are close kin, so their agreement shows little. Gases are ideal, with their translation, rigid rotation, symmetry number and spin. Calculated vibrations are r²SCAN+rVV10's harmonic ones, of the whole molecule and of the surface's light atoms that it engages. A small imaginary one counts as real, and any under 50 cm⁻¹ is raised to that. Vibrations from the clean face are r²SCAN+rVV10's harmonic ones for the same sort of state without the inhibitor, so they leave out any entropy that crowding takes. Estimated vibrations come from a rule of ours, which turns a gas's rigid motions into soft vibrations and is fitted to calculated ones, so their prefactors are only typical ones. On 919 calculated states, most of them outside that fit, it misses the free energy's thermal part by 12% on average (about 13-fold in a rate at 280 °C), and by far more with bulky ligands, so it's shifted to match a like calculated state where there is one. Every site is taken to cover 0.2 nm², to match the calculated one, to ignore its neighbours and to trap each molecule that strikes it while it's empty. Desorption follows from that by detailed balance. “At once” marks a constant over kT/h, about 10¹³ s⁻¹, where this theory fails and no spread is given. A reaction's rate is how fast an unreacted site is converted for good, if that were its only reaction. A product can fall back until its by-product leaves, or until a further step uses it up, which is assumed to take a second. Only the time that a site spends unreacted is counted, so a rate can exceed that step's. The rate includes the wait for a molecule, so it can't exceed the collisions, and methods that all reach that limit may still differ on the barrier. Tunnelling, other conformers and a weakly bound molecule's free gliding are left out, so the spread isn't the whole error. These are single steps on an ideal face, and not rates of growth."}, "known_errors": ["This method's transition states missed our check against measurements: r²SCAN+rVV10 put 18 of 19, mostly of small molecules on silicon and metals, lower against the gas than experiments do, and was off by 0.38 eV on average (76% of their mean size, or 3.7 decades in a rate at 250 °C), and rev-vdW-DF2 by 0.30 eV (59%). A second check judged r²SCAN+rVV10's mean errors by pass marks that we fixed beforehand. Its measurements are mostly of small molecules, and its desorptions mostly of weakly bound ones, near 200 K. The 55 free-energy barriers to desorption from metals were 22% off, mostly too high, which passes, but is no better than guessing one value for all (rev-vdW-DF2 was 30% off, mostly too low, and misses). Without Au and Ag r²SCAN+rVV10's error is 32%, which would miss. The 31 on bare oxides and graphite were 18% off, which passes (rev-vdW-DF2 was 29% off, and misses). The 20 prefactors of desorption were 1.5 decades off, mostly too high, which only just passes, but is no better than guessing one value for all. The 16 free-energy barriers to a first reaction on metals were 26% off, mostly too low, which misses (rev-vdW-DF2 was 26% off, mostly too low, and misses). The 14 free-energy barriers to a layer's decomposition on metals were 51% off, mostly too high, which misses, and is no better than guessing one value for all (rev-vdW-DF2 was 50% off, and misses). The worst was four times too high, in a perfect layer that left its fragments no free site, and 3 more layers gave no value. The 10 chances that a precursor reacts at a collision were 4.2 decades off, too high in 8, which misses, and is no better than guessing one value for all (rev-vdW-DF2 was 4.0 decades off, too high in 8, and misses). About half of those references are our estimates from the dose that saturates a face, whereas the calculation is for its best site. The 12 chances that H₂ or CH₄ reacts at a collision with a metal were 1.6 decades off, too high in 12, which passes (rev-vdW-DF2 was 1.0 decades off, too high in 10, and passes). The 43 full layers' densities were 27% off, which misses. On metals the outcome was right for 42 of 43 molecules that react on heating, and 18 of 27 that leave whole, which misses. Another 5 of its slowest cases hadn't ended. No rate was checked for a precursor of Mo, Ru or Hf, on a native oxide, or for any precursor on a layer.", "The layer is one packing in a small periodic cell, on an ideal slab, and a missing molecule repeats in every cell. A real layer has a range of gaps, and boundaries and dirt, and can spread aside to make room. A co-reactant can also change it, as by hydrolysing a silane's remaining ligands. So these numbers don't say whether a real film grows. No barrier in a layer has been checked against a measurement.", "Forty cases on layers were searched again, from another seed and with twice the effort. In r²SCAN+rVV10, 76 bound states moved by 0.06 eV on average (5% of the binding), and three were lower by 0.2 to 0.9 eV. 126 reactions' tops moved by 0.15 eV (13% of their mean distance from the gas's level): 12 were lower by 0.2 to 1.3 eV, and 14 higher by 0.2 to 1.0. So the fastest rate at 250 °C moved over a hundredfold on 17 of 75 faces. Both searches share their potentials and their rules for sites, and can miss the same path.", "Outside the rates, energies are electronic ones, extrapolated to no smearing, with no zero-point, thermal or entropy terms and no spin–orbit coupling. They hold for this slab and coverage, and the slab's size wasn't varied for this case.", "These are calculated steps on ideal slabs, and no forecast of whether or where a film grows, even where the methods agree. A rule that we built on such steps called 22 of 50 published cases of selective deposition rightly (44%), where always saying “no selectivity” gets 25.", "The SiO₂ slab isn't in its lowest form. The values here count from the slab as it was prepared, unless they say otherwise."], "doubts": ["This is one patch of 1.5 nm² of one glass, whose sites differ from each other and from other patches'. It has strained small rings, and hollows about 5 Å deep."], "on_the_full_layer": {"the_layer_alone": {"room_above_the_roomiest_site_Å": 4.3, "gap_eV": {"r²SCAN+rVV10": 5.15, "HSE06-D3(BJ)": 6.54}, "band_edges_from_the_vacuum_eV": {"r²SCAN+rVV10": {"highest_filled": -7.6, "lowest_empty": -2.45}, "HSE06-D3(BJ)": {"highest_filled": -8.51, "lowest_empty": -1.97}}, "dipole_e_Å": -0.8}, "binding": {"value": {"quantity": "adsorption energy of the whole precursor, which is negative where it binds", "eV": {"r²SCAN+rVV10": -0.96, "HSE06-D3(BJ)": -0.96, "optB88-vdW": -1.03, "rev-vdW-DF2": -0.81}, "agreement": "The slab's 4 methods with dispersion agree on the sign, and span 0.22 eV, or 23% of r²SCAN+rVV10's value."}, "held_by": "bonding of its Mo to an inhibitor's O", "shortest_distances_Å": {"its Mo to an inhibitor's O": 2.26}, "height_of_its_Mo_above_the_undisturbed_layer's_highest_heavy_atom_Å": 1.3, "bader_charge_of_the_bound_molecule_e": -0.05}, "reactions": [{"sort": "an attack at the O that anchors the inhibitor, with a ligand going to the face's Si", "equation": "[CHO₂]* + MoCl₅ → Cl* + [CHO₂]MoCl₄", "outcome": "DFT converged a saddle. On the way in between the inhibitors, the potential found no hump that lay above both its own top of the reaction and a level 1.1 eV under the gas.", "doubts": ["Some of these results are doubtful; see the notes after them."], "values": [{"quantity": "energy of the saddle, from the layer and the gas apart", "eV": {"r²SCAN+rVV10": 0.24, "HSE06-D3(BJ)": 0.3, "optB88-vdW": 0.07, "rev-vdW-DF2": 0.33}, "agreement": "The slab's 4 methods with dispersion agree on the sign, and span 0.26 eV, or 108% of r²SCAN+rVV10's value."}, {"quantity": "barrier, from the bound precursor to the saddle", "eV": {"r²SCAN+rVV10": 1.2, "HSE06-D3(BJ)": 1.26, "optB88-vdW": 1.1, "rev-vdW-DF2": 1.14}, "agreement": "The slab's 4 methods with dispersion span 0.16 eV, or 13% of r²SCAN+rVV10's value."}, {"quantity": "reaction energy with all the products on the surface, from the layer and the gas apart", "eV": {"r²SCAN+rVV10": -0.51, "HSE06-D3(BJ)": -0.48, "optB88-vdW": -0.61, "rev-vdW-DF2": -0.31}, "agreement": "The slab's 4 methods with dispersion agree on the sign, and span 0.30 eV, or 59% of r²SCAN+rVV10's value."}, {"quantity": "reaction energy with its last product in the gas, from the layer and the gas apart", "eV": {"r²SCAN+rVV10": 0.06, "HSE06-D3(BJ)": 0.18, "optB88-vdW": 0.09, "rev-vdW-DF2": 0.07}, "agreement": "The slab's 4 methods with dispersion agree on the sign, and span 0.12 eV, about a value near zero."}], "notes": ["HSE06-D3(BJ)'s values are less sure, since the program warned of the products on the surface and the molecule that leaves (dispersion reference change)."], "states": [{"state": "the reaction's top", "energy_eV": 0.24, "lengths_Å": {"Mo114–O106": 2.71, "Cl115–Si74": 2.24, "Mo114–Cl115": 3.0, "O106–Si74": 1.82}, "height_of_its_Mo_above_the_undisturbed_layer's_highest_heavy_atom_Å": 0.5, "bonded_neighbours_Å": {"Si74": "O77 1.62, O63 1.67, O78 1.69, O106 1.82, Cl115 2.24", "O106": "C107 1.28, Si74 1.82", "Mo114": "Cl118 2.23, Cl116 2.23, Cl117 2.24, Cl119 2.25, O108 2.25", "Cl115": "Si74 2.24"}, "bader_charges_e": {"Si74": 3.3, "O106": -1.38, "Mo114": 2.15, "Cl115": -0.69}, "moments_muB": {"cell": 1.0, "Mo114": 0.83}, "gap_eV": {"r²SCAN+rVV10": 0.57, "HSE06-D3(BJ)": 1.8}, "dipole_e_Å": -0.59}, {"state": "the products on the surface", "energy_eV": -0.51, "lengths_Å": {"Mo114–O106": 2.1, "Cl115–Si74": 2.01, "Mo114–Cl115": 3.76, "O106–Si74": 3.56}, "height_of_its_Mo_above_the_undisturbed_layer's_highest_heavy_atom_Å": -0.1, "bonded_neighbours_Å": {"Si74": "O77 1.61, O78 1.62, O63 1.64, Cl115 2.01", "O106": "C107 1.27, Mo114 2.10", "Mo114": "O106 2.10, O108 2.26, Cl118 2.20, Cl119 2.26, Cl116 2.28, Cl117 2.30, C107 2.56", "Cl115": "Si74 2.01"}, "bader_charges_e": {"Si74": 3.29, "O106": -1.15, "Mo114": 2.18, "Cl115": -0.76}, "moments_muB": {"cell": 1.0, "Mo114": 0.81}, "gap_eV": {"r²SCAN+rVV10": 0.89, "HSE06-D3(BJ)": 2.08}, "dipole_e_Å": -0.95}, {"state": "the surface without what leaves", "energy_eV": 0.06, "lengths_Å": {"Cl115–Si74": 2.02}, "bonded_neighbours_Å": {"Si74": "O77 1.60, O78 1.63, O63 1.63, Cl115 2.02", "Cl115": "Si74 2.02"}, "bader_charges_e": {"Si74": 3.29, "Cl115": -0.76}, "gap_eV": {"r²SCAN+rVV10": 5.47, "HSE06-D3(BJ)": 6.79}, "dipole_e_Å": -0.74}], "positions_Å": {"the reaction's top": "O63 7.05 2.87 13.45; Si74 7.10 2.06 14.92; O77 6.03 0.85 14.78; O78 8.57 1.24 14.75; O106 5.87 3.26 15.51; C107 4.72 3.68 15.16; O108 3.89 3.91 16.05; Mo114 4.77 3.15 17.98; Cl115 7.41 2.01 17.14; Cl116 4.07 1.20 17.16; Cl117 5.95 5.05 17.93; Cl118 2.88 3.89 18.89; Cl119 5.57 2.39 19.94"}, "notes_on_the_results": {"doubts": ["Its saddle wasn't followed down to the reactants and the products.", "Its saddle is so flat that the precursor's and the reacting atoms' vibrations show no unstable mode, so it may be only a shoulder."]}}], "not_searched": ["The layer leaves no site for exchange of its Cl with the face's O–H.", "The clean face's reaction MoCl₅ → MoCl₄* + Cl* wasn't searched here."], "rates": {"celsius": [250, 400, 550], "gas_pressure_Pa": 10, "log10_collisions_with_a_site_per_second": [4.1, 4.1, 4.0], "the_whole_molecule": {"vibrations": "estimated", "entropy_of_adsorption_J_per_mol_K_at_400_C_and_1_bar": -186, "desorption": {"log10_prefactor_per_second_at_400_C": 17.6, "arrhenius_activation_energy_eV_at_400_C": {"r²SCAN+rVV10": 0.89, "rev-vdW-DF2": 0.75, "optB88-vdW": 0.97, "HSE06-D3(BJ)": 0.9}, "log10_rate_constant_per_second": {"r²SCAN+rVV10": [8.9, 10.9, 12.1], "rev-vdW-DF2": [10.3, 12.0, 13.0], "optB88-vdW": [8.2, 10.3, 11.6], "HSE06-D3(BJ)": [8.9, 10.8, 12.0], "spread": [2.1, 1.7, 1.4]}}, "log10_share_of_sites_taken_if_it_did_not_react": {"r²SCAN+rVV10": [-4.8, -6.8, -8.0], "rev-vdW-DF2": [-6.2, -7.9, -8.9], "optB88-vdW": [-4.1, -6.2, -7.6], "HSE06-D3(BJ)": [-4.7, -6.7, -8.0], "spread": [2.1, 1.7, 1.3]}}, "reactions": [{"equation": "[CHO₂]* + MoCl₅ → Cl* + [CHO₂]MoCl₄, where the inhibitor's group is in square brackets", "vibrations": "estimated", "over_its_transition_state_from_the_bound_molecule": {"log10_prefactor_per_second_at_400_C": 13.2, "arrhenius_activation_energy_eV_at_400_C": {"r²SCAN+rVV10": 1.25, "rev-vdW-DF2": 1.2, "optB88-vdW": 1.16, "HSE06-D3(BJ)": 1.31}, "log10_rate_constant_per_second": {"r²SCAN+rVV10": [1.1, 3.8, 5.5], "rev-vdW-DF2": [1.7, 4.2, 5.9], "optB88-vdW": [2.0, 4.5, 6.1], "HSE06-D3(BJ)": [0.6, 3.4, 5.2], "spread": [1.4, 1.1, 0.9]}}, "log10_reverse_rate_constant_per_second": {"r²SCAN+rVV10": [5.4, 7.2, 8.3], "rev-vdW-DF2": [6.4, 7.9, 8.9], "optB88-vdW": [6.1, 7.7, 8.7], "HSE06-D3(BJ)": [5.2, 7.0, 8.1], "spread": [1.2, 0.9, 0.8]}, "desorption_of_its_by_product": {"log10_rate_constant_per_second": {"r²SCAN+rVV10": ["at once", "at once", "at once"], "rev-vdW-DF2": ["at once", "at once", "at once"], "optB88-vdW": [11.8, "at once", "at once"], "HSE06-D3(BJ)": [12.2, "at once", "at once"]}}, "log10_chance_that_a_colliding_molecule_reacts_before_it_leaves": {"r²SCAN+rVV10": [-7.8, -7.1, -6.5], "rev-vdW-DF2": [-8.7, -7.7, -7.1], "optB88-vdW": [-6.2, -5.8, -5.5], "HSE06-D3(BJ)": [-8.3, -7.5, -6.9], "spread": [2.5, 1.9, 1.6]}, "log10_rate_per_site_per_second": {"r²SCAN+rVV10": [-3.6, -3.0, -2.5], "rev-vdW-DF2": [-4.5, -3.7, -3.1], "optB88-vdW": [-2.0, -1.7, -1.5], "HSE06-D3(BJ)": [-4.2, -3.4, -2.8], "spread": [2.5, 2.0, 1.6]}}]}}, "on_the_layer_with_one_molecule_missing": {"the_layer_alone": {"room_above_the_roomiest_site_Å": 4.6, "gap_eV": {"r²SCAN+rVV10": 5.44, "HSE06-D3(BJ)": 6.6}, "band_edges_from_the_vacuum_eV": {"r²SCAN+rVV10": {"highest_filled": -7.86, "lowest_empty": -2.42}, "HSE06-D3(BJ)": {"highest_filled": -8.78, "lowest_empty": -2.18}}, "dipole_e_Å": -0.96}, "binding": {"value": {"quantity": "adsorption energy of the whole precursor, which is negative where it binds", "eV": {"r²SCAN+rVV10": -0.98, "HSE06-D3(BJ)": -1.01, "optB88-vdW": -1.06, "rev-vdW-DF2": -0.8}, "agreement": "The slab's 4 methods with dispersion agree on the sign, and span 0.26 eV, or 27% of r²SCAN+rVV10's value."}, "held_by": "bonding of its Mo to an inhibitor's O", "shortest_distances_Å": {"its Mo to an inhibitor's O": 2.29}, "height_of_its_Mo_above_the_undisturbed_layer's_highest_heavy_atom_Å": -0.5, "bader_charge_of_the_bound_molecule_e": -0.05}, "reactions": [{"sort": "exchange of its Cl with the face's O–H", "equation": "O–H* + MoCl₅ → O–MoCl₄* + HCl", "outcome": "DFT converged a saddle, which in the learned potential leads from the whole precursor to the products. On the way in between the inhibitors, the potential found no hump that lay above both its own top of the reaction and a level 1.1 eV under the gas.", "values": [{"quantity": "energy of the saddle, from the layer and the gas apart", "eV": {"r²SCAN+rVV10": 0.71, "HSE06-D3(BJ)": 0.88, "optB88-vdW": 0.69, "rev-vdW-DF2": 0.91}, "agreement": "The slab's 4 methods with dispersion agree on the sign, and span 0.22 eV, or 31% of r²SCAN+rVV10's value."}, {"quantity": "barrier, from the bound precursor to the saddle", "eV": {"r²SCAN+rVV10": 1.69, "HSE06-D3(BJ)": 1.89, "optB88-vdW": 1.75, "rev-vdW-DF2": 1.71}, "agreement": "The slab's 4 methods with dispersion span 0.20 eV, or 12% of r²SCAN+rVV10's value."}, {"quantity": "that top less the same reaction's on the clean face, each from its own reactants apart, in its own cell and at its own best site, which needn't be the same one", "eV": {"r²SCAN+rVV10": 1.12, "HSE06-D3(BJ)": 1.39, "optB88-vdW": 1.31, "rev-vdW-DF2": 1.22}, "agreement": "The slab's 4 methods with dispersion agree on the sign, and span 0.27 eV, or 24% of r²SCAN+rVV10's value."}, {"quantity": "reaction energy with all the products on the surface, from the layer and the gas apart", "eV": {"r²SCAN+rVV10": -0.29, "HSE06-D3(BJ)": -0.24, "optB88-vdW": -0.38, "rev-vdW-DF2": -0.09}, "agreement": "The slab's 4 methods with dispersion agree on the sign, and span 0.29 eV, or 100% of r²SCAN+rVV10's value."}, {"quantity": "reaction energy with its last product in the gas, from the layer and the gas apart", "eV": {"r²SCAN+rVV10": 0.11, "HSE06-D3(BJ)": 0.2, "optB88-vdW": 0.09, "rev-vdW-DF2": 0.3}, "agreement": "The slab's 4 methods with dispersion agree on the sign, and span 0.21 eV, or 191% of r²SCAN+rVV10's value."}], "states": [{"state": "the reaction's top", "energy_eV": 0.71, "lengths_Å": {"H91–Cl113": 1.47, "Mo112–O90": 2.05, "O90–H91": 1.34, "Mo112–Cl113": 2.61}, "height_of_its_Mo_above_the_undisturbed_layer's_highest_heavy_atom_Å": -0.2, "bonded_neighbours_Å": {"O90": "Si72 1.65, Mo112 2.05", "H91": "Cl113 1.47", "Mo112": "O90 2.05, Cl116 2.24, Cl117 2.24, Cl115 2.30, Cl114 2.32, Cl113 2.61", "Cl113": "H91 1.47, Mo112 2.61"}, "bader_charges_e": {"O90": -1.39, "H91": 0.52, "Mo112": 2.18, "Cl113": -0.47}, "moments_muB": {"cell": 1.0, "Mo112": 0.8}, "gap_eV": {"r²SCAN+rVV10": 0.57, "HSE06-D3(BJ)": 1.74}, "dipole_e_Å": -0.33}, {"state": "the products on the surface", "energy_eV": -0.29, "lengths_Å": {"H91–Cl113": 1.3, "Mo112–O90": 1.87, "O90–H91": 6.2, "Mo112–Cl113": 6.9}, "height_of_its_Mo_above_the_undisturbed_layer's_highest_heavy_atom_Å": -0.8, "bonded_neighbours_Å": {"O90": "Si72 1.65, Mo112 1.87", "H91": "Cl113 1.30", "Mo112": "O90 1.87, O92 2.51, Cl116 2.24, Cl117 2.30, Cl114 2.31, Cl115 2.32", "Cl113": "H91 1.30"}, "bader_charges_e": {"O90": -1.29, "H91": 0.36, "Mo112": 2.24, "Cl113": -0.37}, "moments_muB": {"cell": 1.0, "Mo112": 0.78}, "gap_eV": {"r²SCAN+rVV10": 0.84, "HSE06-D3(BJ)": 2.04}, "dipole_e_Å": -0.61}, {"state": "the surface without what leaves", "energy_eV": 0.11, "lengths_Å": {"Mo112–O90": 1.87}, "height_of_its_Mo_above_the_undisturbed_layer's_highest_heavy_atom_Å": -0.8, "bonded_neighbours_Å": {"O90": "Si72 1.65, Mo112 1.87", "Mo112": "O90 1.87, O92 2.46, Cl116 2.24, Cl117 2.30, Cl114 2.31, Cl115 2.32"}, "bader_charges_e": {"O90": -1.29, "Mo112": 2.24}, "moments_muB": {"cell": 1.0, "Mo112": 0.78}, "gap_eV": {"r²SCAN+rVV10": 0.84, "HSE06-D3(BJ)": 2.04}, "dipole_e_Å": -0.59}]}, {"sort": "an attack at the O that anchors the inhibitor, with a ligand going to the face's Si", "equation": "[CHO₂]* + MoCl₅ → Cl* + [CHO₂]MoCl₄"}], "not_searched": ["The clean face's reaction MoCl₅ → MoCl₄* + Cl* wasn't searched here."], "rates": {"celsius": [250, 400, 550], "gas_pressure_Pa": 10, "log10_collisions_with_a_site_per_second": [4.1, 4.1, 4.0], "the_whole_molecule": {"vibrations": "estimated", "entropy_of_adsorption_J_per_mol_K_at_400_C_and_1_bar": -195, "desorption": {"log10_prefactor_per_second_at_400_C": 18.1, "arrhenius_activation_energy_eV_at_400_C": {"r²SCAN+rVV10": 0.97, "rev-vdW-DF2": 0.79, "optB88-vdW": 1.05, "HSE06-D3(BJ)": 1.0}, "log10_rate_constant_per_second": {"r²SCAN+rVV10": [8.7, 10.8, 12.1], "rev-vdW-DF2": [10.4, 12.1, 13.2], "optB88-vdW": [8.0, 10.2, 11.6], "HSE06-D3(BJ)": [8.4, 10.6, 11.9], "spread": [2.4, 1.9, 1.6]}}, "log10_share_of_sites_taken_if_it_did_not_react": {"r²SCAN+rVV10": [-4.5, -6.7, -8.0], "rev-vdW-DF2": [-6.2, -8.0, -9.1], "optB88-vdW": [-3.8, -6.1, -7.6], "HSE06-D3(BJ)": [-4.3, -6.5, -7.9], "spread": [2.4, 1.9, 1.5]}}, "reactions": [{"equation": "O–H* + MoCl₅ → O–MoCl₄* + HCl", "vibrations": "calculated and from the clean face and estimated", "over_its_transition_state_from_the_bound_molecule": {"log10_prefactor_per_second_at_400_C": 13.2, "log10_rate_constant_per_second": {"r²SCAN+rVV10": [-3.1, 0.5, 2.8], "rev-vdW-DF2": [-3.3, 0.4, 2.7], "optB88-vdW": [-3.6, 0.1, 2.5], "HSE06-D3(BJ)": [-5.1, -1.0, 1.6], "spread": [2.0, 1.5, 1.2]}}, "log10_rate_per_site_per_second_if_it_were_the_only_reaction": {"r²SCAN+rVV10": [-7.6, -6.2, -5.2], "rev-vdW-DF2": [-9.6, -7.7, -6.4], "optB88-vdW": [-7.4, -6.0, -5.1], "HSE06-D3(BJ)": [-9.3, -7.5, -6.3], "spread": [2.2, 1.7, 1.3]}}, {"equation": "[CHO₂]* + MoCl₅ → Cl* + [CHO₂]MoCl₄, where the inhibitor's group is in square brackets", "vibrations": "calculated and estimated", "over_its_transition_state_from_the_bound_molecule": {"log10_prefactor_per_second_at_400_C": 12.6, "arrhenius_activation_energy_eV_at_400_C": {"r²SCAN+rVV10": 1.29, "rev-vdW-DF2": 1.18, "optB88-vdW": 1.19, "HSE06-D3(BJ)": 1.37}, "log10_rate_constant_per_second": {"r²SCAN+rVV10": [0.2, 2.9, 4.7], "rev-vdW-DF2": [1.3, 3.8, 5.4], "optB88-vdW": [1.1, 3.7, 5.3], "HSE06-D3(BJ)": [-0.5, 2.4, 4.3], "spread": [1.8, 1.4, 1.1]}}, "log10_reverse_rate_constant_per_second": {"r²SCAN+rVV10": [6.2, 7.7, 8.7], "rev-vdW-DF2": [7.4, 8.7, 9.5], "optB88-vdW": [6.8, 8.2, 9.2], "HSE06-D3(BJ)": [6.0, 7.6, 8.6], "spread": [1.4, 1.1, 0.9]}, "log10_chance_that_a_colliding_molecule_reacts_before_it_leaves": {"r²SCAN+rVV10": [-8.5, -7.8, -7.4], "rev-vdW-DF2": [-9.1, -8.3, -7.8], "optB88-vdW": [-6.8, -6.6, -6.3], "HSE06-D3(BJ)": [-8.9, -8.2, -7.7], "spread": [2.3, 1.7, 1.5]}, "log10_rate_per_site_per_second_if_it_were_the_only_reaction": {"r²SCAN+rVV10": [-4.3, -3.7, -3.3], "rev-vdW-DF2": [-4.9, -4.2, -3.7], "optB88-vdW": [-2.7, -2.5, -2.3], "HSE06-D3(BJ)": [-4.8, -4.1, -3.6], "spread": [2.2, 1.7, 1.4]}}]}}, "run_times": ["annealing of the layer with the learned potential PET-MAD and D3(BJ), 2 runs (111 to 113 atoms): 587 to 682 s each on 16 vCPUs (AMD EPYC, Intel Xeon).", "search for the precursor's poses on the layer with the learned potential PET-MAD and D3(BJ), 2 runs (117 to 119 atoms): 613 to 671 s each on 16 vCPUs (AMD EPYC).", "search for the precursor's reaction in the layer with the learned potential PET-MAD and D3(BJ), 3 runs (117 to 119 atoms): 1,207 to 2,008 s each on 16 vCPUs (AMD EPYC, Intel Xeon).", "r²SCAN+rVV10 relaxation of a molecule in the DFT code, with the learned potential PET-MAD choosing the steps, 2 runs (2 to 6 atoms): 15 to 104 s each on 8 vCPUs (AMD EPYC).", "r²SCAN+rVV10 single point of a molecule in the DFT code, with a search for lower electronic states, 2 runs (2 to 6 atoms): 16 to 59 s each on 8 vCPUs (AMD EPYC).", "r²SCAN+rVV10 relaxation, with the learned potential PET-MAD choosing the steps, 25 runs (108 to 119 atoms): 30 to 1,029 s each on 16 vCPUs (AMD EPYC, Intel Xeon).", "anneals by molecular dynamics, and relaxations with a learned potential, and not DFT, 6 runs (117 to 119 atoms): 31 to 147 s each on one shared H100.", "r²SCAN+rVV10 single point, with a search for lower electronic states, 19 runs (108 to 119 atoms): 47 to 787 s each on 16 vCPUs (AMD EPYC, Intel Xeon).", "r²SCAN+rVV10 search for a saddle in the DFT code, with the learned potential PET-MAD choosing the steps, 7 runs (117 to 119 atoms): 349 to 2,367 s each on 16 vCPUs (AMD EPYC, Intel Xeon).", "r²SCAN+rVV10 relaxation of a molecule in the DFT code, with the learned potential PET-MAD choosing the steps, 2 runs (9 atoms): 127 to 168 s each on 16 vCPUs (Intel Xeon).", "r²SCAN+rVV10 single point of a molecule in the DFT code, with a search for lower electronic states, 2 runs (9 atoms): 38 to 69 s each on 16 vCPUs (AMD EPYC, Intel Xeon).", "rev-vdW-DF2 single point, with a search for lower electronic states, 8 runs (108 to 117 atoms): 34 to 222 s each on 16 vCPUs (AMD EPYC, Intel Xeon).", "optB88-vdW single point, with a search for lower electronic states, 8 runs (108 to 117 atoms): 36 to 215 s each on 16 vCPUs (AMD EPYC, Intel Xeon).", "HSE06-D3(BJ) single point, with a search for lower electronic states, 8 runs (108 to 117 atoms): 150 to 694 s each on 16 vCPUs (AMD EPYC, Intel Xeon).", "rev-vdW-DF2 single point of a molecule in the DFT code, with a search for lower electronic states, 2 runs (2 to 6 atoms): 15 to 35 s each on 8 vCPUs (AMD EPYC).", "optB88-vdW single point of a molecule in the DFT code, with a search for lower electronic states, 2 runs (2 to 6 atoms): 11 to 36 s each on 8 vCPUs (AMD EPYC).", "HSE06-D3(BJ) single point of a molecule in the DFT code, with a search for lower electronic states (6 atoms): 16 s on one H200.", "rev-vdW-DF2 single point of a molecule in the DFT code, with a search for lower electronic states, 2 runs (9 atoms): 31 to 74 s each on 16 vCPUs (AMD EPYC, Intel Xeon).", "optB88-vdW single point of a molecule in the DFT code, with a search for lower electronic states, 2 runs (9 atoms): 33 to 44 s each on 16 vCPUs (Intel Xeon).", "HSE06-D3(BJ) single point of a molecule in the DFT code, with a search for lower electronic states, 2 runs (9 atoms): 33 to 56 s each on 16 vCPUs (AMD EPYC, Intel Xeon).", "rev-vdW-DF2 single points on 4 structures in the DFT code, with a search for lower electronic states (119 atoms): 606 s on 16 vCPUs (Intel Xeon).", "optB88-vdW single points on 4 structures in the DFT code, with a search for lower electronic states (119 atoms): 631 s on 16 vCPUs (Intel Xeon).", "HSE06-D3(BJ) single points on 4 structures in the DFT code, with a search for lower electronic states (119 atoms): 1,976 s on 16 vCPUs (Intel Xeon).", "r²SCAN+rVV10 force constants by finite differences in the DFT code, 8 runs (111 to 119 atoms): 134 to 3,736 s each on 16 vCPUs (AMD EPYC, Intel Xeon).", "r²SCAN+rVV10 force constants by finite differences in the DFT code (6 atoms): 446 s on 8 vCPUs (AMD EPYC).", "HSE06-D3(BJ) single point of a molecule in the DFT code, with a search for lower electronic states (2 atoms): 14 s on 8 vCPUs (AMD EPYC).", "rev-vdW-DF2 single points on 7 structures in the DFT code, with a search for lower electronic states (117 atoms): 949 s on 16 vCPUs (Intel Xeon).", "optB88-vdW single points on 7 structures in the DFT code, with a search for lower electronic states (117 atoms): 849 s on 16 vCPUs (AMD EPYC).", "HSE06-D3(BJ) single points on 7 structures in the DFT code, with a search for lower electronic states (117 atoms): 3,408 s on 16 vCPUs (AMD EPYC).", "ωB97M-V single point, with a search for lower electronic states (108 atoms): 491 s on 16 vCPUs (AMD EPYC)."]}